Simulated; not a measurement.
{"formula": "Cu3SF2", "space_group": "Imm2", "property": "optical response and colour of a metal", "method": {"name": "r²SCAN", "program": "dft", "known_error": "In our tests on 21 metals, its reflectance near 633 nm missed the measured one by 4 percentage points in the median, but by 19 to 28 in copper, TiN and AuAl₂, and in an earlier test by 38 in VN."}, "notes": ["The spectrum is that of independent particles, without local fields or spin–orbit coupling. The free electrons' damping isn't calculated, but taken as 0.1 eV. The transitions between bands are smeared by 0.1 eV, and their lifetimes, which would smooth peaks and dips, are left out.", "A reflectance is a flat surface's at normal incidence, and the colour is that of its mirror reflection in daylight. They and ε are means over polarisations. The film is free-standing and has that mean ε, and the sunlight is AM1.5G. The sphere is far smaller than the wavelength, and a value for a range is a mean over photon energy. The dip is the lowest clear local minimum from 390 to 750 nm, and its place is only rough.", "The lowest plasmon is taken as the first energy at which ε₁ rises through zero with an ε₂ under 2, or under 5 if that zero is sharp. The strongest peak of energy loss can lie far higher."], "caution": "Some of these results are doubtful; see the notes after them.", "structure": {"cell": {"a": 4.305, "b": 10.86, "c": 3.215}, "sites": [["Cu", "2a", 0, 0, 0], ["Cu", "4d", 0, 0.3469, 0.1287], ["S", "2b", 0, 0.5, 0.6336], ["F", "4d", 0, 0.2209, 0.6267]], "relaxed_in": "r²SCAN", "starting_structure": "a calculated one from the Alexandria database"}, "values": {"unscreened_plasma_energy_of_free_electrons_eV": 2.92, "least_unscreened_plasma_energy_over_polarisations_eV": 0.8, "polarisation_of_plasmon_and_onset": "along c", "lowest_plasmon_eV": 2.21, "interband_onset_eV": 0.67, "width_of_clear_window_above_plasmon_eV": 0.0, "reflectance_percent": {"450 nm": 18, "550 nm": 27, "633 nm": 34, "650 nm": 36}, "permittivity_at_633_nm": {"ε1": 4.2, "ε2": 3.3}, "dip_in_reflectance": {"wavelength_nm": 440, "reflectance_percent": 18}, "interband_ε2": {"0.5 eV": 0.13, "0.75 eV": 2.6, "1 eV": 5.5, "1.25 eV": 6.9, "1.5 eV": 3.6, "2 eV": 3.3, "3 eV": 3.3, "5 eV": 5.1}, "colour_CIELAB": {"L*": 60, "a*": 3, "b*": 15, "C*": 16}, "sunlight_absorbed_by_an_opaque_piece_percent": 65, "daylight_through_a_10_nm_film_percent": 66, "width_of_hyperbolic_range_eV": 0.85, "absorption_of_a_small_sphere_in_water_um2_per_um3": {"400 to 700 nm": 18, "700 to 1350 nm": 8.8}, "mean_interband_ε2_from_800_to_2500_nm": 4.4}, "ground_state": {"method": "r²SCAN", "program": "dft", "energy_above_hull_meV_per_atom": 101, "magnetic_order": "none"}, "notes_on_the_results": {"notes": ["The free electrons' plasma energy is 2.92 eV (0.8 along a, 1.1 along b and 4.9 along c). The plasmon is given for light polarised along c, where the crystal conducts best. With the transitions between bands, the lowest plasmon lies at 2.21 eV, where that polarisation's ε₁ rises through zero and ε₂, with the free electrons' part, is 1.3. By axis, the lowest plasmons are: none under 8 eV (a zero at 0.28 eV is too damped) along a, none under 8 eV (a zero at 0.29 eV is too damped) along b and 2.21 eV along c.", "Up to 8 eV, the mean ε₂ of the transitions between bands has local peaks of 6.9 at 1.2 eV, 4.7 at 2.2 eV and 5.4 at 4.7 eV. For light polarised along c, the ε₂ of the transitions between bands first reaches 1 at 0.67 eV. It is over 1 at the plasmon, so no clear window, in which it would stay under 1, opens there.", "At 633 nm, by axis, ε is 6.7 + 1.0i along a, 7.9 + 7.0i along b and −2.0 + 1.8i along c. Depending on the polarisation, it reflects 20% along a, 31% along b and 52% along c, a contrast of 32 points.", "Between 0.5 and 5 eV, a small sphere of it in water absorbs with its most prominent peak at 1.84 eV, where its cross-section for each volume is 36 μm² per μm³ and ε is −3.3 + 1.9i for the polarisation that absorbs most. By 5 eV that cross-section has risen further, to 47. The sphere's plasmon needs ε₁ near −3.5 and a small ε₂.", "From 0.33 eV to 1.18 eV the crystal is hyperbolic: ε₁ is negative for one polarisation and positive for another, and in both larger in size than ε₂. The loss matters least at 0.60 eV, where ε is 6.1 + 0.49i along a, 12 + 1.1i along b and −54 + 11i along c. Its lower end is set by the positive ε₁, and just beyond it ε is 1.6 + 1.8i along a. Its upper end is set by the negative ε₁, and just beyond it ε is −8.2 + 8.2i along c. The next widest such range is from 1.37 to 1.98 eV.", "r²SCAN puts the filled d bands of Cu too high, so any transitions from them begin too low, in a true metal by some tenths of an eV. Its free electrons move almost only along one direction. Such a metal often opens a gap by a Peierls distortion, which needs a larger cell or less symmetry than the relaxation allows."]}, "run_times": {"this_property": ["r²SCAN single point with independent-particle optics (6 atoms, 800 k-points, 400-point k-mesh for the optics, 64 bands, k·p interpolation between the k-points): 56 s on 4 vCPUs (AMD EPYC)."]}}